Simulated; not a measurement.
{"formula": "Sr3Zn2Al4", "space_group": "C2/m", "property": "optical response and colour of a metal", "method": {"name": "r²SCAN", "program": "dft", "known_error": "In our tests on 21 metals, its reflectance near 633 nm missed the measured one by 4 percentage points in the median, but by 19 to 28 in copper, TiN and AuAl₂, and in an earlier test by 38 in VN."}, "notes": ["The spectrum is that of independent particles, without local fields or spin–orbit coupling. The free electrons' damping isn't calculated, but taken as 0.1 eV. The transitions between bands are smeared by 0.1 eV, and their lifetimes, which would smooth peaks and dips, are left out.", "A reflectance is a flat surface's at normal incidence, and the colour is that of its mirror reflection in daylight. They and ε are means over polarisations. The film is free-standing and has that mean ε, and the sunlight is AM1.5G. The sphere is far smaller than the wavelength, and a value for a range is a mean over photon energy. The dip is the lowest clear local minimum from 390 to 750 nm, and its place is only rough.", "The lowest plasmon is taken as the first energy at which ε₁ rises through zero with an ε₂ under 2, or under 5 if that zero is sharp. The strongest peak of energy loss can lie far higher. Over 8 eV ε₁ often grazes zero, so the plasmon can be many eV wide, and another zero could have counted. Its energy hasn't been tested against measurement."], "caution": "The crystal's structure or ground state is in some doubt; see the notes after the results.", "structure": {"cell": {"a": 11.455, "b": 4.631, "c": 9.046, "beta": 104.6}, "sites": [["Sr", "2a", 0, 0, 0], ["Sr", "4i", 0.3664, 0, 0.3146], ["Zn", "4i", 0.336, 0, 0.6725], ["Al", "4i", 0.0984, 0, 0.4222], ["Al", "4i", 0.2721, 0, 0.9321]], "relaxed_in": "r²SCAN", "starting_structure": "a calculated one from the Alexandria database"}, "values": {"unscreened_plasma_energy_of_free_electrons_eV": 3.15, "least_unscreened_plasma_energy_over_polarisations_eV": 2.31, "polarisation_of_plasmon_and_onset": "in the direction in which the crystal conducts best", "lowest_plasmon_eV": 11.45, "interband_onset_eV": null, "reflectance_percent": {"450 nm": 51, "550 nm": 53, "633 nm": 56, "650 nm": 55}, "permittivity_at_633_nm": {"ε1": -2.8, "ε2": 19}, "dip_in_reflectance": {"wavelength_nm": 440, "reflectance_percent": 51}, "interband_ε2": {"0.5 eV": 47, "0.75 eV": 32, "1 eV": 29, "1.25 eV": 29, "1.5 eV": 20, "2 eV": 18, "3 eV": 12, "5 eV": 3.7}, "plasmonic_quality_−ε1/ε2_at_633_nm": 0.15, "colour_CIELAB": {"L*": 78, "a*": 1, "b*": 2, "C*": 3}, "sunlight_absorbed_by_an_opaque_piece_percent": 43, "daylight_through_a_10_nm_film_percent": 28, "width_of_hyperbolic_range_eV": 0.0, "absorption_of_a_small_sphere_in_water_um2_per_um3": {"400 to 700 nm": 19, "700 to 1350 nm": 5.8}, "mean_interband_ε2_from_800_to_2500_nm": 30}, "ground_state": {"method": "r²SCAN", "program": "dft", "energy_above_hull_meV_per_atom": 52, "magnetic_order": "none"}, "notes_on_the_results": {"notes": ["The free electrons' plasma energy is 3.15 eV (3.8 along b, 3.2 at 30° from a and 2.3 at 45° from c). The plasmon is given for light polarised in the direction in which the crystal conducts best. With the transitions between bands, the lowest plasmon lies at 11.45 eV, where that polarisation's ε₁ rises through zero and ε₂, with the free electrons' part, is 0.29.", "For light polarised in the direction in which the crystal conducts best, the ε₂ of the transitions between bands is already over 1 at 0.3 eV, the lowest energy that is looked at, so no onset is given. A clear window, in which it stays under 1 just above the plasmon, is looked for only where the plasmon lies under 5 eV.", "At 633 nm, depending on the polarisation, the reflectance runs from 52 to 57%, a contrast of 5 points.", "The absorption of a small sphere of it in water has no strong, clear peak between 0.5 and 5 eV, but rises to 141 μm² per μm³ by 5 eV. The sphere's plasmon needs ε₁ near −3.5 and a small ε₂.", "From 0.47 eV to 1.88 eV, ε₁ is negative for one polarisation and positive for another. But to count as hyperbolic it has to be larger in size than ε₂ in both, and no such range is 0.05 eV wide. Within that stretch it comes nearest at 0.76 eV, where ε is −17 + 36i along b and 9.8 + 21i nearly perpendicular to the bc plane.", "The remaining notes are on the crystal's structure and ground state.", "Started from a learned potential's guess instead, DFT relaxes the crystal into another form, with space group C2/m and 25.16 Å³ per atom, which is 9 meV per atom lower, and which the energy above the hull doesn't count."]}, "run_times": {"this_property": ["r²SCAN single point with independent-particle optics (9 atoms, 288 k-points, 144-point k-mesh for the optics, 114 bands, k·p interpolation between the k-points): 38 s on 16 vCPUs (AMD EPYC)."]}}